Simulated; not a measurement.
{"material": "amorphous SiO₂/largely crystalline HfO₂ with an oxide layer of 50% Ba and 50% Tl", "family": "dipole layers between amorphous silica and largely crystalline hafnia", "design": {"dopant": "Tl", "codopant": "Ba", "share": 50}, "added_cations_1e14_per_cm2": {"Ba": 3.63, "Tl": 3.63}, "method": "Learned potentials made this structure. NEP89 quenched the two films, and PET-MAD relaxed them, and then, with every mass set to 25 u, melted the middle of the stack at 5000 K, held it at 3200 K for 4.5 ps, cooled it to 1400 K in 9 ps and then to 100 K, and relaxed it. r²SCAN at 500 eV (PAW, Γ point, dipole correction) then relaxed it for up to 12 steps, towards 0.12 eV/Å. Atoms tagged 0 stayed where the potentials put them, and those tagged 2 moved as one body. The undoped stacks' and crystalline oxides' values were calculated beforehand in the DFT code, with the same PAW files. A threshold shift is the vacuum step of a blank, which is the same stack with a layer of HfO₂, less this stack's.", "check_against_measurements": "This method missed its check: for six elements, differences between mean shifts were 0.32 V off, where 0.25 was allowed and predicting no change gives 0.44. That supports a large change's direction, and not its size. The other quantities are unchecked. No measured shift was compared for Ba. No measured shift was compared for Tl.", "limits": "There is no silicon channel, gate metal or fixed charge, and the layer was put at the interface by hand. The potentials have no explicit long-range electrostatics. PET-MAD's energies favour large dipoles more than r²SCAN's do, so it probably exaggerates differences between layers. The slab's free faces can set its gap. The melt's height is fixed by an assumed volume for each oxide, which the added thickness mostly repeats.", "note": "This is one small glass. Its step scatters from glass to glass by 0.6 to 1.2 V, depending on the layer, so only the mean of many is a prediction. A state's shares are as the DFT code divides it among the atoms, and another division would give other shares.", "zero_of_the_shifts": "The blank only adds HfO₂ to HfO₂, which should shift nothing, yet its vacuum step lies 0.26 ± 0.05 V from that of the stack with no layer, for an unknown cause. So the zero of these shifts is unsure by about that much, and those from the blank were mostly more negative than the measured ones.", "threshold_shift_of_all_cells_V": {"mean": -1.198, "standard_error": 0.087, "cells": 123, "mean_from_the_stack_with_no_layer": -0.944}, "r2SCAN": {"vacuum_step_hafnia_less_silica_eV": -0.014, "slab_gap_eV": 2.642, "highest_filled_state_shares": {"Si": 0.0, "O": 0.58, "Hf": 0.04, "Tl": 0.37, "Ba": 0.01}, "lowest_empty_state_shares": {"Si": 0.02, "O": 0.31, "Hf": 0.01, "Tl": 0.49, "Ba": 0.17}, "threshold_shift_V": -1.839, "largest_force_left_eV_per_angstrom": 0.562, "dopants": {"Ba": {"effective_coordination_number": 4.16, "oxygen_bond_angstrom": 2.607, "share_of_its_oxygens_on_Si": 0.47, "share_of_its_oxygens_on_Hf": 0.6}, "Tl": {"effective_coordination_number": 3.97, "oxygen_bond_angstrom": 2.66, "share_of_its_oxygens_on_Si": 0.4, "share_of_its_oxygens_on_Hf": 0.67}}, "Si_O_Si_bridges": 45, "oxygens_on_one_Si": 6, "O_O_bonds": 0}, "structure_from_the_learned_potentials": {"cell_angstrom": [10.5, 10.5, 29.0], "elements": "Si Si Si O O O O O Si O O O O O O O O O Si O Si O O O Si O O O O O Si O Si O O Si Si O Si Si Si O O O Si O O O Si O O Si O Si Si O O O O O O O O Si O O O Si Si O Si Si Hf O O Hf Hf O Hf O O O O O O Hf O Hf O Hf Hf O O Hf Hf O O O O Hf O O Hf O O O O Hf Hf Hf O Hf O O O O O Hf O O O O O Hf O Hf Hf O Hf O O O Hf O Hf O O O O O Hf O O O O O O O Tl Ba Tl Tl Ba O O Tl Ba Ba", "tags": "10100011001001011011010010101011010110001111011001101101000110010101100012212221222112122222121212221112112111221111212111212122111122222121112111111111111111", "positions_angstrom": [[4.884, 8.204, 11.005], [5.356, 6.507, 5.698], [5.605, 1.411, 8.961], [4.18, 5.397, 5.536], [1.628, 4.806, 5.465], [1.114, 8.47, 7.632], [4.762, 1.879, 10.321], [2.998, 3.007, 11.942], [8.049, 5.33, 5.909], [6.78, 2.412, 8.362], [9.53, 0.988, 13.087], [6.089, 2.103, 5.845], [2.906, 4.525, 7.761], [5.522, 10.097, 14.218], [0.042, 10.028, 5.833], [9.188, 3.184, 11.457], [5.241, 6.927, 11.94], [6.75, 5.894, 5.104], [2.683, 5.678, 8.963], [5.629, 9.547, 11.536], [1.043, 8.726, 6.039], [5.568, 7.886, 9.577], [2.514, 9.02, 5.48], [9.442, 9.755, 8.166], [0.701, 1.658, 9.355], [4.476, 9.098, 7.384], [3.285, 8.325, 10.775], [7.927, 3.803, 6.418], [3.183, 10.461, 14.868], [8.487, 1.21, 6.614], [10.24, 4.058, 10.574], [1.042, 7.644, 12.262], [0.017, 8.71, 8.789], [0.884, 4.635, 11.616], [3.513, 2.834, 5.824], [4.034, 10.001, 13.564], [9.149, 1.487, 11.662], [0.571, 7.324, 5.379], [4.574, 1.642, 6.197], [4.758, 7.742, 8.218], [3.316, 1.602, 11.138], [10.061, 1.056, 10.344], [6.38, 0.048, 9.308], [3.533, 0.449, 12.268], [0.358, 5.767, 5.818], [0.592, 3.279, 9.457], [0.844, 9.046, 10.112], [5.62, 6.753, 7.28], [9.351, 6.058, 8.344], [3.309, 4.879, 10.249], [9.272, 5.1, 9.712], [4.083, 9.208, 5.803], [3.117, 5.616, 12.792], [2.548, 4.572, 11.675], [9.804, 0.37, 7.037], [9.54, 7.456, 9.101], [4.896, 7.964, 5.078], [0.142, 5.61, 7.439], [4.504, 1.344, 7.802], [8.161, 9.157, 10.935], [3.677, 8.342, 13.39], [0.369, 1.413, 7.741], [4.37, 0.25, 5.379], [4.257, 6.75, 13.274], [9.456, 5.36, 5.083], [1.491, 6.497, 9.831], [3.315, 7.041, 8.384], [1.72, 7.851, 10.844], [6.99, 10.179, 10.792], [8.207, 6.273, 7.23], [3.06, 4.377, 6.137], [7.349, 2.369, 6.826], [6.324, 7.53, 18.3], [9.847, 5.25, 23.866], [6.35, 8.057, 23.921], [8.392, 10.399, 19.75], [1.1, 9.208, 23.49], [9.849, 10.5, 23.867], [8.097, 3.957, 23.494], [10.151, 9.294, 19.408], [1.099, 7.738, 22.099], [1.097, 5.213, 21.908], [2.847, 5.25, 23.861], [9.757, 9.168, 16.58], [6.105, 1.276, 16.625], [2.849, 1.374, 22.391], [9.779, 2.941, 16.32], [8.1, 9.207, 23.494], [6.345, 2.807, 23.922], [6.348, 1.371, 22.396], [1.098, 3.958, 23.489], [8.096, 2.486, 22.108], [7.801, 3.688, 18.059], [2.849, 6.624, 22.391], [8.05, 4.995, 19.728], [4.607, 10.463, 21.909], [6.298, 0.865, 20.014], [2.849, 8.06, 23.917], [4.604, 5.214, 21.91], [4.599, 3.958, 23.492], [6.073, 8.623, 16.594], [2.897, 6.02, 20.171], [1.118, 0.14, 19.738], [8.099, 7.737, 22.105], [9.914, 1.221, 20.334], [3.273, 8.595, 16.848], [8.098, 5.21, 21.911], [3.112, 7.644, 18.551], [9.668, 7.777, 17.928], [9.995, 2.637, 18.23], [4.601, 7.738, 22.103], [9.846, 1.372, 22.394], [4.946, 8.597, 19.286], [4.633, 3.374, 18.486], [2.575, 9.196, 19.718], [6.365, 6.355, 20.19], [8.098, 10.461, 21.912], [6.363, 2.28, 18.39], [6.348, 5.248, 23.868], [9.721, 6.464, 20.193], [1.154, 6.991, 18.401], [7.995, 6.331, 18.023], [1.097, 10.463, 21.907], [4.747, 10.133, 16.316], [9.852, 8.059, 23.917], [4.34, 10.425, 19.824], [4.602, 9.208, 23.492], [1.096, 2.487, 22.1], [0.888, 5.366, 19.737], [2.841, 1.216, 20.342], [6.455, 3.779, 20.168], [9.781, 3.954, 19.846], [6.35, 6.621, 22.395], [4.599, 2.488, 22.102], [9.848, 6.622, 22.393], [6.349, 10.498, 23.87], [2.85, 0.0, 23.86], [0.928, 1.226, 18.108], [2.846, 2.81, 23.915], [7.801, 8.764, 18.823], [4.798, 4.918, 19.756], [1.178, 4.087, 18.249], [9.849, 2.809, 23.919], [10.076, 6.55, 16.262], [4.664, 6.228, 18.165], [7.515, 1.166, 11.35], [5.126, 6.318, 14.506], [2.178, 1.286, 10.0], [6.899, 7.995, 14.493], [8.526, 0.676, 15.568], [6.242, 3.452, 11.809], [2.848, 2.462, 16.904], [1.238, 8.605, 15.065], [4.141, 0.547, 17.997], [8.356, 1.2, 18.27], [1.573, 5.27, 16.171], [8.281, 4.883, 15.891], [9.099, 7.213, 11.808]]}, "structure_after_r2SCAN": {"cell_angstrom": [10.5, 10.5, 29.0], "elements": "Si Si Si O O O O O Si O O O O O O O O O Si O Si O O O Si O O O O O Si O Si O O Si Si O Si Si Si O O O Si O O O Si O O Si O Si Si O O O O O O O O Si O O O Si Si O Si Si Hf O O Hf Hf O Hf O O O O O O Hf O Hf O Hf Hf O O Hf Hf O O O O Hf O O Hf O O O O Hf Hf Hf O Hf O O O O O Hf O O O O O Hf O Hf Hf O Hf O O O Hf O Hf O O O O O Hf O O O O O O O Tl Ba Tl Tl Ba O O Tl Ba Ba", "tags": "10100011001001011011010010101011010110001111011001101101000110010101100012212221222112122222121212221112112111221111212111212122111122222121112111111111111111", "positions_angstrom": [[4.855, 8.191, 11.027], [5.356, 6.507, 5.698], [5.595, 1.463, 8.982], [4.18, 5.397, 5.536], [1.628, 4.806, 5.465], [1.114, 8.47, 7.632], [4.752, 1.991, 10.303], [2.911, 3.03, 11.921], [8.049, 5.33, 5.909], [6.78, 2.412, 8.362], [9.572, 0.944, 13.12], [6.089, 2.103, 5.845], [2.906, 4.525, 7.761], [5.174, 10.633, 14.036], [0.042, 10.028, 5.833], [9.169, 3.151, 11.493], [5.189, 6.943, 12.006], [6.75, 5.894, 5.104], [2.666, 5.687, 8.959], [5.61, 9.539, 11.554], [1.043, 8.726, 6.039], [5.543, 7.881, 9.594], [2.514, 9.02, 5.48], [9.442, 9.755, 8.166], [0.653, 1.698, 9.331], [4.476, 9.098, 7.384], [3.254, 8.276, 10.78], [7.927, 3.803, 6.418], [2.771, 10.688, 14.483], [8.487, 1.21, 6.614], [10.17, 4.055, 10.583], [0.926, 7.674, 12.208], [0.017, 8.71, 8.789], [0.819, 4.657, 11.599], [3.513, 2.834, 5.824], [3.787, 10.137, 13.351], [9.162, 1.467, 11.695], [0.571, 7.324, 5.379], [4.574, 1.642, 6.197], [4.758, 7.742, 8.218], [3.263, 1.709, 10.987], [10.074, 1.054, 10.367], [6.347, 0.086, 9.351], [3.397, 0.437, 11.971], [0.358, 5.767, 5.818], [0.489, 3.305, 9.43], [0.87, 9.087, 10.078], [5.62, 6.753, 7.28], [9.351, 6.058, 8.344], [3.252, 4.883, 10.247], [9.224, 5.114, 9.72], [4.083, 9.208, 5.803], [3.01, 5.691, 12.771], [2.48, 4.616, 11.666], [9.804, 0.37, 7.037], [9.548, 7.455, 9.1], [4.896, 7.964, 5.078], [0.142, 5.61, 7.439], [4.504, 1.344, 7.802], [8.111, 9.058, 10.907], [3.651, 8.476, 13.334], [0.369, 1.413, 7.741], [4.37, 0.25, 5.379], [4.127, 6.841, 13.287], [9.456, 5.36, 5.083], [1.462, 6.511, 9.802], [3.315, 7.041, 8.384], [1.676, 7.858, 10.824], [6.981, 10.134, 10.797], [8.207, 6.273, 7.23], [3.06, 4.377, 6.137], [7.349, 2.369, 6.826], [5.389, 7.992, 18.064], [8.916, 5.726, 23.603], [5.419, 8.533, 23.658], [7.474, 10.818, 19.504], [0.169, 9.684, 23.227], [8.918, 10.976, 23.604], [7.166, 4.434, 23.232], [9.244, 9.752, 19.146], [0.168, 8.214, 21.837], [0.166, 5.69, 21.645], [1.916, 5.726, 23.598], [8.935, 9.549, 16.323], [5.356, 1.979, 16.178], [1.918, 1.85, 22.128], [8.881, 3.437, 16.099], [7.169, 9.683, 23.232], [5.414, 3.284, 23.659], [5.416, 1.847, 22.134], [0.167, 4.434, 23.226], [7.165, 2.963, 21.845], [6.986, 4.033, 17.958], [1.918, 7.1, 22.128], [7.112, 5.433, 19.512], [3.676, 10.94, 21.646], [5.409, 1.342, 19.856], [1.918, 8.536, 23.654], [3.673, 5.69, 21.647], [3.668, 4.434, 23.229], [5.319, 9.187, 16.391], [1.96, 6.515, 19.906], [0.178, 0.611, 19.473], [7.168, 8.213, 21.842], [8.974, 1.714, 20.05], [2.452, 9.274, 16.682], [7.166, 5.687, 21.648], [2.188, 8.15, 18.252], [8.741, 8.146, 17.692], [9.037, 3.124, 18.075], [3.67, 8.214, 21.84], [8.915, 1.848, 22.131], [4.028, 9.035, 19.099], [3.732, 3.894, 18.172], [1.659, 9.7, 19.429], [5.41, 6.81, 19.944], [7.167, 10.938, 21.649], [5.384, 2.677, 18.187], [5.417, 5.724, 23.606], [8.811, 6.953, 19.875], [0.237, 7.466, 18.063], [6.979, 6.713, 17.822], [0.166, 10.939, 21.644], [4.138, 10.747, 16.06], [8.92, 8.536, 23.655], [3.432, 10.859, 19.605], [3.671, 9.684, 23.229], [0.165, 2.963, 21.837], [-0.019, 5.843, 19.457], [1.933, 1.689, 20.046], [5.483, 4.236, 19.905], [8.902, 4.447, 19.668], [5.419, 7.098, 22.132], [3.668, 2.965, 21.839], [8.917, 7.099, 22.13], [5.418, 10.974, 23.607], [1.919, 0.477, 23.597], [-0.055, 1.656, 17.821], [1.915, 3.286, 23.652], [6.915, 9.152, 18.618], [3.851, 5.418, 19.489], [0.26, 4.518, 17.999], [8.918, 3.286, 23.656], [8.885, 6.888, 16.017], [3.714, 6.728, 17.884], [7.536, 1.071, 11.443], [4.87, 6.43, 14.598], [2.172, 1.404, 9.837], [6.775, 8.472, 14.557], [7.933, 1.159, 15.438], [5.7, 2.438, 13.139], [1.925, 2.975, 16.729], [0.561, 9.318, 14.832], [3.732, 1.146, 17.834], [7.395, 1.559, 17.995], [0.102, 5.351, 15.621], [6.976, 5.133, 15.732], [9.019, 7.105, 11.852]]}, "run_times": ["melt and quench of 2 cells with the learned potential PET-MAD, 64 runs (158 atoms): 1,939 to 5,186 s each on 4 vCPUs (AMD EPYC, Intel Xeon).", "r²SCAN relaxation, 123 runs (158 atoms): 122 to 1,612 s each on 16 vCPUs (AMD EPYC, Intel Xeon).", "HSE06 single point, 4 runs (158 atoms): 371 to 1,193 s each on 16 vCPUs (AMD EPYC, Intel Xeon)."]}